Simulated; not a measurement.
{"formula": "KPb2BiCl8", "space_group": "P2/m", "property": "electric field gradients and quadrupole couplings", "method": {"name": "r²SCAN+rVV10", "program": "dft", "known_error": "In our tests on 74 crystals, 83 quadrupole couplings of various elements lay typically 10% from the measured ones, and within 25% four times in five, though small ones can be far off."}, "notes": ["The gradients are for atoms at rest. Vzz is the tensor's principal value of largest size. A coupling is the size of eQVzz/h, for the isotope's tabulated quadrupole moment Q (Stone, IAEA, INDC(NDS)-0833, 2021, and for Bi arXiv:2503.19488). A site's number counts its element's sites in the structure's order. The gradients are calculated with harder PAW data than usual, which can change the gradients at elements other than Bi by about a tenth.", "Spin–orbit coupling is left out, which can move the gradients at and beside Pb and Bi. In our tests it moved some heavy elements' by next to nothing, and Bi's in Bi₂Se₃ by over half.", "The remaining notes are on the crystal's structure and ground state.", "Without spin–orbit coupling, the gap in r²SCAN+rVV10 of a compound of Pb, Bi or Po can be far wider than the real one, as it is in PbTe and Bi₂Te₃.", "With spin–orbit coupling a gap in r²SCAN+rVV10 is usually too narrow, so it needn't be nearer the real one than the gap without."], "caution": "Some of these results are doubtful; see the notes after them.", "values": {"sites": {"K": {"Vzz_1e21_V_per_m2": 1.08, "asymmetry": 0.12, "isotope": "39K", "quadrupole_coupling_size_MHz": 1.57, "highest_NQR_line_MHz": 0.786}, "Pb": {"Vzz_1e21_V_per_m2": -9.62, "asymmetry": 0.74}, "Bi": {"Vzz_1e21_V_per_m2": 4.94, "asymmetry": 0.68, "Vzz_axis": "at 78° to its shortest bond (to Cl)", "isotope": "209Bi", "quadrupole_coupling_size_MHz": 50.4, "highest_NQR_line_MHz": 8.08}, "Cl1": {"Vzz_1e21_V_per_m2": -6.06, "asymmetry": 0.88, "isotope": "35Cl", "quadrupole_coupling_size_MHz": 12.0, "highest_NQR_line_MHz": 6.72}, "Cl2": {"Vzz_1e21_V_per_m2": 10.1, "asymmetry": 0.76, "isotope": "35Cl", "quadrupole_coupling_size_MHz": 19.9, "highest_NQR_line_MHz": 10.8}, "Cl3": {"Vzz_1e21_V_per_m2": 11.0, "asymmetry": 0.41, "isotope": "35Cl", "quadrupole_coupling_size_MHz": 21.7, "highest_NQR_line_MHz": 11.2}}}, "structure": {"cell": {"a": 6.539, "b": 8.767, "c": 6.617, "beta": 90.36}, "sites": [["K", "1a", 0, 0, 0], ["Pb", "2l", 0.5, 0.247, 0.5], ["Bi", "1b", 0, 0.5, 0], ["Cl", "2m", 0.2604, 0, 0.6249], ["Cl", "2n", 0.2309, 0.5, 0.6568], ["Cl", "4o", 0.2497, 0.2763, 0.1407]], "relaxed_in": "r²SCAN+rVV10", "starting_structure": "a calculated one from the Alexandria database"}, "ground_state": {"method": "r²SCAN+rVV10", "program": "dft", "energy_above_hull_meV_per_atom": 65, "magnetic_order": "none"}, "notes_on_the_results": {"notes": ["By Löwdin's projections, Bi's p orbital along the axis of Vzz holds 0.59 electrons, and the two across it 0.60 each on average. These counts move charge from anions to cations, so they compare only between sites with like neighbours, and to about 0.03 electron. In our tests an imbalance of under 0.2 electron followed the gradient poorly.", "Where the asymmetry is near 1, Vzz's sign and axis say little."]}, "run_times": {"this_property": ["r²SCAN+rVV10 single point with electric field gradients (12 atoms, 96 k-points, 800 eV cutoff): 41 s on 16 vCPUs (Intel Xeon).", "r²SCAN+rVV10 single point (12 atoms, 96 k-points): 13 s on 16 vCPUs (Intel Xeon).", "Together these used 14 vCPU-minutes."]}}